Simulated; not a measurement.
{"formula": "HfPd5P", "space_group": "P4/mmm", "property": "Bader charges", "method": {"name": "r²SCAN, with Bader's analysis of the density", "program": "our DFT code", "known_error": "In our tests on over 100 crystals, our DFT code's and VASP's mean charges of an element differed by 0.01 e in the median, and by about 0.3 e at most, in perchlorates, where our DFT code's match a calculation with all the electrons."}, "notes": ["Sites are numbered by element in the order of the structure's list, and are given only where an element's atoms differ by 0.05 e or more.", "A Bader charge is not an oxidation state: in a salt it's usually smaller, and in an alloy it also counts how the atoms share the space.", "Our own script averages the atoms' charges, and gives any maximum of the density on a bond between two like atoms of a non-metal or metalloid to those atoms.", "Electrons between the atoms, as in an electride, count as an atom's unless the density has a maximum there.", "The values leave out spin–orbit coupling."], "values": {"mean_charges_e": {"Hf": 1.87, "Pd": -0.36, "P": -0.07}, "charges_of_unlike_sites_e": {"Pd1": -0.6, "Pd2": -0.3}, "mean_basin_volumes_Å3": {"Hf": 12.4, "Pd": 16.6, "P": 13.2}}, "structure": {"cell": {"a": 3.976, "c": 6.884}, "sites": [["Hf", "1a", 0, 0, 0], ["Pd", "1c", 0.5, 0.5, 0], ["Pd", "4i", 0, 0.5, 0.292], ["P", "1d", 0.5, 0.5, 0.5]], "relaxed_in": "r²SCAN", "starting_structure": "a calculated one, made by putting other elements into a structure from the Materials Project or the Crystallography Open Database and relaxing it with the learned potential PET-OMat"}, "ground_state": {"method": "r²SCAN", "program": "our DFT code", "energy_above_hull_meV_per_atom": 0, "magnetic_order": "none"}, "run_times": {"this_property": ["Our DFT code, r²SCAN single point with Bader charges (7 atoms, 810 k-points): 20 s on 4 vCPUs (AMD EPYC)."]}}